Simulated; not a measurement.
{"formula": "Zr4TiIn3", "space_group": "I4/mmm", "property": "plasma frequency and Fermi velocity", "method": {"name": "r²SCAN", "program": "The DFT code and BoltzTraP2 26.3.1", "known_error": "In our tests on 28 metals, its plasma frequencies missed the measured ones by 13% in the median and were mostly too high, most of all in the magnets Fe and FeSn, at 1.7 and 2.6 times the measured."}, "notes": ["BoltzTraP2 interpolated the bands from 3988 irreducible k-points. The sums over the Fermi surface are at 300 K, without spin–orbit coupling. The plasma frequency is Drude's, unscreened. All electrons are taken to have one mean free path λ, which isn't calculated. Correlations that make electrons heavier are left out.", "These are the figures of the magnetic order that is given, and can change much with that order.", "The remaining notes are on the crystal's structure and ground state.", "r²SCAN can give a metal moments that are too large, or that the real one lacks, and can choose the wrong order."], "structure": {"cell": {"a": 4.389, "c": 17.957}, "sites": [["Zr", "8g", 0, 0.5, 0.1221], ["Ti", "2a", 0, 0, 0], ["In", "2b", 0, 0, 0.5], ["In", "4e", 0, 0, 0.2502]], "relaxed_in": "r²SCAN", "starting_structure": "a calculated one from the Alexandria database"}, "values": {"plasma_frequency_eV": 2.24, "rms_fermi_velocity_1e5_m_per_s": 2.26, "resistivity_times_mean_free_path_1e-16_ohm_m2": 24.1, "lowest_plasma_frequency_eV": 1.65, "highest_plasma_frequency_eV": 2.49, "resistivity_times_mean_free_path_along_best_axis_1e-16_ohm_m2": 20.2, "resistivity_times_mean_free_path_along_worst_axis_1e-16_ohm_m2": 39.1}, "ground_state": {"method": "r²SCAN", "program": "dft", "energy_above_hull_meV_per_atom": 17, "magnetic_order": "antiferromagnetic"}, "notes_on_the_results": {"notes": ["The plasma frequency is 2.49 eV in the ab plane and 1.65 along c, with a root mean square of 2.24. On their own k-mesh, these sums have 0.81 states per eV and atom at the Fermi level.", "The resistivity times λ is 20.2 × 10⁻¹⁶ Ω m² in the ab plane and 39.1 along c, with a harmonic mean of 24.1."]}, "run_times": {"this_property": ["r²SCAN single point with band energies, 15 runs (16 atoms, 288 k-points, spin-polarised): from 63 s (bands at 320 k-points) to 2.5 min (bands at 665 k-points) on 16 vCPUs, summing to 27 min.", "BoltzTraP2, band interpolation and Boltzmann transport, 4 runs (16 atoms, 20 bands): from 4 s (69 irreducible k-points) to 8 s (1,171 irreducible k-points) on 4 vCPUs (Intel Xeon), summing to 25 s.", "BoltzTraP2, band interpolation and Boltzmann transport (16 atoms, 20 bands, 3,988 irreducible k-points): 55 s on 32 vCPUs (AMD EPYC).", "Together these used 7.7 vCPU-hours."]}}